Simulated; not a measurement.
{"material": "YIr on diamond(110)", "family": "contacts to diamond", "design": {"semiconductor": "diamond", "face": "(110)", "contact": "YIr", "termination": null}, "name": "YIr on diamond(110)", "semiconductor": "diamond", "semiconductor_face": "(110)", "contact": "YIr", "contact_structure": "relaxed from COD 1523282", "contact_space_group": "Pm-3m", "spin": "none, so any magnetic order is left out", "terminating_element": null, "segregated_element": null, "method": "Periodic cells of alternating semiconductor and contact, each with two interfaces and its own orientation of the contact, which takes the strain. The learned potential PET-MAD chose each cell's endings and arrangement. Our DFT code then relaxed all but the semiconductor's middle in r²SCAN (PAW, 480 eV). A barrier joins r²SCAN's Fermi level to the bulk's HSE06 band edges through the electrostatic potential in that middle, with spin–orbit coupling in the valence edge. It and the interface energy are means of the cell's two interfaces. The interface energy is against the bulk semiconductor and the strained contact, whose strain energy is the learned potential's, at the chemical potentials given, which are in the middle of any range that is left free, and against the pure element for any added atoms. That with no reservoir has each cell at the potentials that favour it least, of those that the two crystals allow. A relaxation has settled once its forces are under 0.12 eV/Å and the next step promises under 0.03 eV, or once they are under 0.35 eV/Å and two steps have gained under 0.03 eV.", "check_against_measurements": {"summary": "This method failed its comparison with measurements on such contacts. Against published hole barriers of 38 contacts on bare or terminated diamond, it was 0.62 eV off (root mean square), and 0.31 eV too high on average. The difference between two contacts or terminations was 0.66 eV off, which ties with the 0.67 eV of predicting none. Compounds and interface energies are unchecked. That comparison came before terminated faces were made to keep their order, and a rerun of most of those cases was no better. The calculated gap is 5.30 eV, against a measured 5.47 (as quoted by Baumann and Nemanich, Journal of Applied Physics 83, 2072, 1998). So these values are this method's, and aren't known to be a real contact's.", "properties": {}}, "notes": ["every interface is clean and at 0 K; the search lets the outer 3 to 4 Å of each crystal mix, which for a reactive metal can take up most or all of the contact, as that may be only 11 Å thick", "the search is short and can miss the lowest arrangement, and the barriers have no image lowering or band bending", "the k-mesh is shifted to leave out the zone's centre, so states at a band's very edge aren't sampled; a negative barrier means that the Fermi level lies in the band, and its size is rough", "VASP supplied the band edges' small steps from the k-mesh to the true extrema, and the spin–orbit shift"], "electron_barrier_eV": 4.19, "hole_barrier_eV": 1.11, "hse06_band_gap_eV": 5.3, "interface_energy_J_per_m2": 3.58, "interface_energy_with_no_reservoir_J_per_m2": 4.2, "values_are": "means over the cells", "cells_without_a_result": 0, "barrier_standard_error_eV": 0.1, "barrier_standard_error_is": "from the 0.14 eV by which such a contact's cells usually scatter", "chemical_potentials_against_the_elements_eV": {"C": 0.0, "Y": -0.88, "Ir": -0.88}, "cells": [{"contact_face": "(100)", "contact_strains_percent": [4.2, -1.7], "area_angstrom2": 35.9, "formula": "C96Ir12Y15", "electron_barrier_eV": 4.12, "hole_barrier_eV": 1.18, "interface_energy_J_per_m2": 3.68, "k_mesh": [6, 4, 1], "largest_force_eV_per_angstrom": 0.236, "relaxation_settled": true, "thickest_mixed_layer_angstrom": 0.0, "contact_atoms": 27, "contact_atoms_over_3.6_angstrom_from_the_semiconductors": 21, "structure_from_the_learned_potential": {"lattice_angstrom": [[-5.035, 0.0, 0.0], [-2.518, -7.121, 0.0], [2.521, 1.825, 31.654]], "species": ["Ir", "Ir", "Ir", "Y", "Y", "Y", "C", "C", "C", "C", "C", "C", "C", "C", "C", "C", "C", "C", "C", "C", "C", "C", "C", "C", "C", "C", "C", "C", "C", "C", "C", "C", "C", "C", "C", "C", "C", "C", "C", "C", "C", "C", "C", "C", "C", "C", "C", "C", "C", "C", "C", "C", "C", "C", "C", "C", "C", "C", "C", "C", "C", "C", "C", "C", "C", "C", "C", "C", "C", "C", "C", "C", "C", "C", "C", "C", "C", "C", "C", "C", "C", "C", "C", "C", "C", "C", "C", "C", "C", "C", "C", "C", "C", "C", "C", "C", "C", "C", "C", "C", "C", "C", "Y", "Y", "Y", "Ir", "Ir", "Ir", "Y", "Y", "Y", "Ir", "Ir", "Ir", "Y", "Y", "Y", "Ir", "Ir", "Ir", "Y", "Y", "Y"], "cartesian_positions_angstrom": [[-5.042, -4.325, -10.764], [-2.524, -1.908, -10.751], [-2.519, -6.704, -10.743], [-2.524, -4.327, -9.09], [-5.042, -1.977, -9.087], [-5.041, -6.575, -8.861], [-6.298, -5.269, -6.95], [-3.773, -5.266, -6.944], [-2.513, -0.954, -6.886], [-1.258, -1.727, -6.876], [-3.773, -1.723, -6.876], [-5.037, -4.524, -6.843], [-2.515, -4.471, -6.818], [-5.034, -0.985, -6.805], [-2.518, -7.08, -5.698], [-5.033, -3.538, -5.692], [-6.287, -6.246, -5.689], [-3.78, -6.242, -5.686], [-5.031, -7.105, -5.682], [-3.775, -2.691, -5.666], [-1.258, -2.697, -5.67], [-2.517, -3.542, -5.654], [-6.295, -5.343, -4.415], [-3.775, -5.339, -4.416], [-3.781, -1.775, -4.406], [-1.257, -1.777, -4.413], [-2.517, -0.888, -4.41], [-5.035, -4.453, -4.407], [-5.039, -0.878, -4.407], [-2.517, -4.444, -4.397], [-5.036, -3.561, -3.147], [-6.294, -6.231, -3.147], [-2.518, -3.561, -3.147], [-3.777, -6.231, -3.147], [-2.518, 0.0, -3.147], [-3.777, -2.67, -3.147], [0.0, 0.0, -3.147], [-1.259, -2.67, -3.147], [-3.777, -1.78, -1.888], [-5.036, -4.451, -1.888], [-1.259, -1.78, -1.888], [-2.518, -4.451, -1.888], [-3.777, -5.341, -1.888], [-2.518, -0.89, -1.888], [-6.294, -5.341, -1.888], [-5.036, -0.89, -1.888], [-2.518, 0.0, -0.629], [-3.777, -2.67, -0.629], [0.0, 0.0, -0.629], [-1.259, -2.67, -0.629], [-2.518, -3.561, -0.629], [-3.777, -6.231, -0.629], [-5.036, -3.561, -0.629], [-6.294, -6.231, -0.629], [-3.777, -5.341, 0.629], [-2.518, -0.89, 0.629], [-6.294, -5.341, 0.629], [-5.036, -0.89, 0.629], [-1.259, -1.78, 0.629], [-2.518, -4.451, 0.629], [-3.777, -1.78, 0.629], [-5.036, -4.451, 0.629], [-2.518, -3.561, 1.888], [-3.777, -6.231, 1.888], [-5.036, -3.561, 1.888], [-6.294, -6.231, 1.888], [0.0, 0.0, 1.888], [-1.259, -2.67, 1.888], [-2.518, 0.0, 1.888], [-3.777, -2.67, 1.888], [-1.259, -1.78, 3.147], [-2.518, -4.451, 3.147], [-3.777, -1.78, 3.147], [-5.036, -4.451, 3.147], [-6.294, -5.341, 3.147], [-5.036, -0.89, 3.147], [-3.777, -5.341, 3.147], [-2.518, -0.89, 3.147], [-5.034, -7.124, 4.395], [-3.776, -2.675, 4.409], [-2.512, -3.562, 4.404], [-2.52, -7.116, 4.405], [-5.035, -3.566, 4.401], [-6.296, -6.232, 4.416], [-1.252, -2.672, 4.406], [-3.776, -6.232, 4.414], [-2.517, -0.908, 5.651], [-3.774, -1.757, 5.666], [-1.257, -1.756, 5.662], [-2.512, -4.467, 5.674], [-6.296, -5.325, 5.679], [-3.768, -5.322, 5.679], [-5.032, -0.915, 5.683], [-5.033, -4.487, 5.687], [-5.033, -3.467, 6.801], [-5.03, -7.099, 6.816], [-2.517, -7.045, 6.829], [-2.519, -3.497, 6.872], [-1.26, -2.728, 6.87], [-3.774, -2.725, 6.872], [-6.288, -6.301, 6.934], [-3.779, -6.295, 6.938], [-2.52, -4.977, 8.848], [-5.038, -2.445, 9.076], [-2.521, -0.101, 9.083], [-5.043, -4.842, 10.736], [-2.523, -2.52, 10.744], [-5.042, -0.1, 10.758], [-5.039, -2.493, 12.439], [-2.521, -0.117, 12.438], [-2.521, -4.856, 12.393], [-2.521, -2.492, 14.141], [-5.038, -0.108, 14.129], [-5.038, -4.862, 14.134], [-5.038, -2.487, 15.825], [-2.52, -0.114, 15.824], [-2.52, -4.861, 15.824], [-2.52, -2.493, 17.519], [-5.037, -0.109, 17.507], [-5.036, -4.86, 17.513], [-5.036, -2.485, 19.211], [-2.519, -0.108, 19.208], [-2.518, -4.866, 19.256]]}, "structure_relaxed_in_r2scan": {"lattice_angstrom": [[-5.035, 0.0, 0.0], [-2.518, -7.121, 0.0], [2.507, 2.056, 31.805]], "species": ["Ir", "Ir", "Ir", "Y", "Y", "Y", "C", "C", "C", "C", "C", "C", "C", "C", "C", "C", "C", "C", "C", "C", "C", "C", "C", "C", "C", "C", "C", "C", "C", "C", "C", "C", "C", "C", "C", "C", "C", "C", "C", "C", "C", "C", "C", "C", "C", "C", "C", "C", "C", "C", "C", "C", "C", "C", "C", "C", "C", "C", "C", "C", "C", "C", "C", "C", "C", "C", "C", "C", "C", "C", "C", "C", "C", "C", "C", "C", "C", "C", "C", "C", "C", "C", "C", "C", "C", "C", "C", "C", "C", "C", "C", "C", "C", "C", "C", "C", "C", "C", "C", "C", "C", "C", "Y", "Y", "Y", "Ir", "Ir", "Ir", "Y", "Y", "Y", "Ir", "Ir", "Ir", "Y", "Y", "Y", "Ir", "Ir", "Ir", "Y", "Y", "Y"], "cartesian_positions_angstrom": [[-5.048, -4.464, -10.813], [-2.515, -2.096, -10.787], [-2.482, -6.895, -10.764], [-2.517, -4.53, -9.112], [-5.029, -2.138, -9.109], [-5.032, -6.71, -8.864], [-6.285, -5.297, -6.927], [-3.776, -5.299, -6.923], [-2.512, -0.957, -6.836], [-1.255, -1.716, -6.853], [-3.771, -1.715, -6.852], [-5.031, -4.552, -6.829], [-2.513, -4.496, -6.815], [-5.032, -0.989, -6.76], [-2.518, -7.084, -5.691], [-5.032, -3.557, -5.691], [-6.292, -6.249, -5.682], [-3.78, -6.248, -5.68], [-5.034, -7.109, -5.67], [-3.776, -2.711, -5.678], [-1.254, -2.709, -5.679], [-2.514, -3.558, -5.669], [-6.296, -5.343, -4.415], [-3.774, -5.342, -4.414], [-3.778, -1.784, -4.415], [-1.255, -1.784, -4.414], [-2.517, -0.898, -4.4], [-5.036, -4.464, -4.404], [-5.034, -0.897, -4.4], [-2.517, -4.452, -4.393], [-5.036, -3.561, -3.147], [-6.294, -6.231, -3.147], [-2.518, -3.561, -3.147], [-3.777, -6.231, -3.147], [-2.518, 0.0, -3.147], [-3.777, -2.67, -3.147], [0.0, 0.0, -3.147], [-1.259, -2.67, -3.147], [-3.777, -1.78, -1.888], [-5.036, -4.451, -1.888], [-1.259, -1.78, -1.888], [-2.518, -4.451, -1.888], [-3.777, -5.341, -1.888], [-2.518, -0.89, -1.888], [-6.294, -5.341, -1.888], [-5.036, -0.89, -1.888], [-2.518, 0.0, -0.629], [-3.777, -2.67, -0.629], [0.0, 0.0, -0.629], [-1.259, -2.67, -0.629], [-2.518, -3.561, -0.629], [-3.777, -6.231, -0.629], [-5.036, -3.561, -0.629], [-6.294, -6.231, -0.629], [-3.777, -5.341, 0.629], [-2.518, -0.89, 0.629], [-6.294, -5.341, 0.629], [-5.036, -0.89, 0.629], [-1.259, -1.78, 0.629], [-2.518, -4.451, 0.629], [-3.777, -1.78, 0.629], [-5.036, -4.451, 0.629], [-2.518, -3.561, 1.888], [-3.777, -6.231, 1.888], [-5.036, -3.561, 1.888], [-6.294, -6.231, 1.888], [0.0, 0.0, 1.888], [-1.259, -2.67, 1.888], [-2.518, 0.0, 1.888], [-3.777, -2.67, 1.888], [-1.259, -1.78, 3.147], [-2.518, -4.451, 3.147], [-3.777, -1.78, 3.147], [-5.036, -4.451, 3.147], [-6.294, -5.341, 3.147], [-5.036, -0.89, 3.147], [-3.777, -5.341, 3.147], [-2.518, -0.89, 3.147], [-5.036, -7.122, 4.394], [-3.778, -2.67, 4.412], [-2.518, -3.559, 4.405], [-2.518, -7.112, 4.408], [-5.034, -3.556, 4.4], [-6.295, -6.234, 4.41], [-1.258, -2.673, 4.41], [-3.778, -6.234, 4.409], [-2.52, -0.901, 5.668], [-3.779, -1.751, 5.681], [-1.259, -1.752, 5.678], [-2.519, -4.474, 5.672], [-6.297, -5.332, 5.68], [-3.775, -5.331, 5.68], [-5.038, -0.906, 5.689], [-5.038, -4.494, 5.69], [-5.036, -3.472, 6.763], [-5.038, -7.087, 6.816], [-2.52, -7.028, 6.826], [-2.522, -3.506, 6.839], [-1.263, -2.745, 6.856], [-3.778, -2.742, 6.858], [-6.3, -6.282, 6.926], [-3.777, -6.28, 6.924], [-2.517, -4.899, 8.865], [-5.037, -2.358, 9.117], [-2.515, 0.03, 9.111], [-5.068, -4.731, 10.767], [-2.516, -2.409, 10.79], [-5.02, -0.038, 10.814], [-5.038, -2.411, 12.51], [-2.518, -0.026, 12.498], [-2.529, -4.776, 12.447], [-2.519, -2.415, 14.205], [-5.038, -0.031, 14.196], [-5.042, -4.788, 14.202], [-5.038, -2.417, 15.905], [-2.521, -0.043, 15.9], [-2.521, -4.791, 15.902], [-2.521, -2.427, 17.609], [-5.04, -0.043, 17.6], [-5.036, -4.791, 17.603], [-5.042, -2.429, 19.306], [-2.522, -0.044, 19.297], [-2.513, -4.8, 19.359]]}}, {"contact_face": "(100)", "contact_strains_percent": [-1.1, -6.8], "area_angstrom2": 53.8, "formula": "C144Ir20Y25", "electron_barrier_eV": 4.26, "hole_barrier_eV": 1.03, "interface_energy_J_per_m2": 3.48, "k_mesh": [4, 4, 1], "largest_force_eV_per_angstrom": 0.243, "relaxation_settled": true, "thickest_mixed_layer_angstrom": 0.0, "contact_atoms": 45, "contact_atoms_over_3.6_angstrom_from_the_semiconductors": 35, "structure_from_the_learned_potential": {"lattice_angstrom": [[0.0, 7.121, 0.0], [-7.553, 0.0, 0.0], [2.255, -2.509, 32.375]], "species": ["Ir", "Ir", "Ir", "Ir", "Ir", "Y", "Y", "Y", "Y", "Y", "C", "C", "C", "C", "C", "C", "C", "C", "C", "C", "C", "C", "C", "C", "C", "C", "C", "C", "C", "C", "C", "C", "C", "C", "C", "C", "C", "C", "C", "C", "C", "C", "C", "C", "C", "C", "C", "C", "C", "C", "C", "C", "C", "C", "C", "C", "C", "C", "C", "C", "C", "C", "C", "C", "C", "C", "C", "C", "C", "C", "C", "C", "C", "C", "C", "C", "C", "C", "C", "C", "C", "C", "C", "C", "C", "C", "C", "C", "C", "C", "C", "C", "C", "C", "C", "C", "C", "C", "C", "C", "C", "C", "C", "C", "C", "C", "C", "C", "C", "C", "C", "C", "C", "C", "C", "C", "C", "C", "C", "C", "C", "C", "C", "C", "C", "C", "C", "C", "C", "C", "C", "C", "C", "C", "C", "C", "C", "C", "C", "C", "C", "C", "C", "C", "C", "C", "C", "C", "C", "C", "C", "C", "C", "C", "Y", "Y", "Y", "Y", "Y", "Ir", "Ir", "Ir", "Ir", "Ir", "Y", "Y", "Y", "Y", "Y", "Ir", "Ir", "Ir", "Ir", "Ir", "Y", "Y", "Y", "Y", "Y", "Ir", "Ir", "Ir", "Ir", "Ir", "Y", "Y", "Y", "Y", "Y"], "cartesian_positions_angstrom": [[-5.654, 4.026, -10.827], [-7.203, 6.843, -10.779], [-4.108, 1.205, -10.777], [-1.17, 2.578, -10.763], [-2.59, 5.466, -10.76], [-6.407, 1.892, -9.094], [-4.906, 6.162, -9.088], [-0.262, 4.63, -8.923], [-3.5, 3.416, -8.915], [-1.879, 0.458, -8.894], [-7.524, 2.62, -6.941], [-5.016, 2.585, -6.935], [-3.796, 5.398, -6.939], [-6.3, 5.432, -6.931], [-1.282, 5.439, -6.898], [-2.487, 2.575, -6.896], [-2.545, 6.208, -6.889], [-1.222, 1.81, -6.883], [-0.009, 6.18, -6.828], [-3.756, 1.832, -6.826], [-6.272, 1.812, -6.802], [-5.044, 6.199, -6.797], [-5.031, 3.585, -5.7], [-6.294, 4.43, -5.701], [-3.777, 4.428, -5.7], [0.004, 3.587, -5.697], [-1.257, 4.436, -5.687], [-2.508, 3.585, -5.685], [-2.515, 0.018, -5.665], [-7.542, 0.029, -5.66], [-3.766, 0.866, -5.656], [-1.241, 0.875, -5.669], [-6.281, 0.872, -5.647], [-5.025, 0.017, -5.639], [-6.291, 5.336, -4.411], [-3.774, 5.335, -4.415], [-5.046, 2.671, -4.411], [-1.258, 5.336, -4.407], [-3.777, 1.795, -4.399], [-7.556, 2.678, -4.412], [-1.259, 1.782, -4.404], [-7.553, 6.221, -4.403], [-2.516, 6.226, -4.403], [-2.513, 2.675, -4.408], [-6.304, 1.781, -4.395], [-5.031, 6.223, -4.39], [0.0, 0.0, -3.147], [-1.259, 4.451, -3.147], [0.0, 3.561, -3.147], [-1.259, 0.89, -3.147], [-5.036, 0.0, -3.147], [-6.294, 4.451, -3.147], [-5.036, 3.561, -3.147], [-6.294, 0.89, -3.147], [-2.518, 0.0, -3.147], [-3.777, 4.451, -3.147], [-2.518, 3.561, -3.147], [-3.777, 0.89, -3.147], [-6.294, 1.78, -1.888], [0.0, 6.231, -1.888], [-6.294, 5.341, -1.888], [0.0, 2.67, -1.888], [-3.777, 1.78, -1.888], [-5.036, 6.231, -1.888], [-3.777, 5.341, -1.888], [-5.036, 2.67, -1.888], [-1.259, 1.78, -1.888], [-2.518, 6.231, -1.888], [-1.259, 5.341, -1.888], [-2.518, 2.67, -1.888], [-5.036, 3.561, -0.629], [-6.294, 0.89, -0.629], [-5.036, 0.0, -0.629], [-6.294, 4.451, -0.629], [-2.518, 3.561, -0.629], [-3.777, 0.89, -0.629], [-2.518, 0.0, -0.629], [-3.777, 4.451, -0.629], [0.0, 3.561, -0.629], [-1.259, 0.89, -0.629], [0.0, 0.0, -0.629], [-1.259, 4.451, -0.629], [-3.777, 5.341, 0.629], [-5.036, 2.67, 0.629], [-3.777, 1.78, 0.629], [-5.036, 6.231, 0.629], [-1.259, 5.341, 0.629], [-2.518, 2.67, 0.629], [-1.259, 1.78, 0.629], [-2.518, 6.231, 0.629], [-6.294, 5.341, 0.629], [-7.553, 2.67, 0.629], [-6.294, 1.78, 0.629], [-7.553, 6.231, 0.629], [-2.518, 0.0, 1.888], [-3.777, 4.451, 1.888], [-2.518, 3.561, 1.888], [-3.777, 0.89, 1.888], [0.0, 0.0, 1.888], [-1.259, 4.451, 1.888], [0.0, 3.561, 1.888], [-1.259, 0.89, 1.888], [-5.036, 0.0, 1.888], [-6.294, 4.451, 1.888], [-5.036, 3.561, 1.888], [-6.294, 0.89, 1.888], [-1.259, 1.78, 3.147], [-2.518, 6.231, 3.147], [-1.259, 5.341, 3.147], [-2.518, 2.67, 3.147], [-6.294, 1.78, 3.147], [-7.553, 6.231, 3.147], [-6.294, 5.341, 3.147], [-7.553, 2.67, 3.147], [-3.777, 1.78, 3.147], [-5.036, 6.231, 3.147], [-3.777, 5.341, 3.147], [-5.036, 2.67, 3.147], [-1.26, 0.886, 4.392], [-2.519, 3.564, 4.39], [-0.006, 3.57, 4.406], [-3.78, 0.876, 4.399], [-5.041, 3.557, 4.409], [-6.3, 4.451, 4.408], [-6.296, 0.884, 4.401], [-3.78, 4.452, 4.413], [-2.515, -0.006, 4.416], [-5.041, -0.006, 4.411], [-1.265, 4.463, 4.416], [-7.556, 7.116, 4.413], [-1.258, 1.795, 5.646], [-2.516, 2.65, 5.641], [-5.026, 2.643, 5.67], [-3.772, 1.799, 5.661], [0.001, 2.642, 5.663], [-6.303, 1.794, 5.662], [-6.298, 5.354, 5.687], [-5.047, 6.208, 5.687], [-2.524, 6.21, 5.707], [-3.78, 5.365, 5.698], [-7.556, 6.209, 5.699], [-1.257, 5.363, 5.708], [-1.272, 0.85, 6.802], [-2.502, 3.59, 6.802], [-3.793, 0.834, 6.835], [-7.537, 3.599, 6.843], [-5.005, 3.586, 6.883], [-6.328, 0.859, 6.886], [-5.066, 0.086, 6.897], [-6.27, 4.354, 6.899], [-2.53, 0.084, 6.94], [-3.755, 4.399, 6.941], [-0.024, 0.047, 6.944], [-1.242, 4.361, 6.938], [-5.674, 2.231, 8.884], [-4.05, 6.394, 8.917], [-7.292, 5.188, 8.912], [-1.145, 0.808, 9.088], [-2.644, 3.653, 9.086], [-6.383, 0.116, 10.76], [-4.962, 4.346, 10.761], [-0.347, 2.974, 10.779], [-3.445, 1.488, 10.781], [-1.896, 5.792, 10.828], [-7.176, 5.092, 12.582], [-5.669, 2.23, 12.574], [-4.162, 6.489, 12.583], [-2.656, 3.639, 12.605], [-1.129, 0.821, 12.606], [-6.418, 0.097, 14.384], [-4.917, 4.362, 14.386], [-3.408, 1.51, 14.39], [-1.89, 5.79, 14.38], [-0.374, 2.95, 14.388], [-7.177, 5.08, 16.186], [-5.666, 2.226, 16.188], [-4.156, 6.498, 16.186], [-2.645, 3.653, 16.187], [-1.135, 0.809, 16.188], [-6.425, 0.089, 17.99], [-4.917, 4.357, 17.987], [-3.399, 1.516, 17.995], [-1.883, 5.797, 17.984], [-0.374, 2.944, 17.989], [-7.176, 5.076, 19.8], [-5.67, 2.215, 19.791], [-4.163, 6.486, 19.767], [-2.636, 3.667, 19.769], [-1.13, 0.816, 19.793]]}, "structure_relaxed_in_r2scan": {"lattice_angstrom": [[0.0, 7.121, 0.0], [-7.553, 0.0, 0.0], [2.243, -2.507, 32.344]], "species": ["Ir", "Ir", "Ir", "Ir", "Ir", "Y", "Y", "Y", "Y", "Y", "C", "C", "C", "C", "C", "C", "C", "C", "C", "C", "C", "C", "C", "C", "C", "C", "C", "C", "C", "C", "C", "C", "C", "C", "C", "C", "C", "C", "C", "C", "C", "C", "C", "C", "C", "C", "C", "C", "C", "C", "C", "C", "C", "C", "C", "C", "C", "C", "C", "C", "C", "C", "C", "C", "C", "C", "C", "C", "C", "C", "C", "C", "C", "C", "C", "C", "C", "C", "C", "C", "C", "C", "C", "C", "C", "C", "C", "C", "C", "C", "C", "C", "C", "C", "C", "C", "C", "C", "C", "C", "C", "C", "C", "C", "C", "C", "C", "C", "C", "C", "C", "C", "C", "C", "C", "C", "C", "C", "C", "C", "C", "C", "C", "C", "C", "C", "C", "C", "C", "C", "C", "C", "C", "C", "C", "C", "C", "C", "C", "C", "C", "C", "C", "C", "C", "C", "C", "C", "C", "C", "C", "C", "C", "C", "Y", "Y", "Y", "Y", "Y", "Ir", "Ir", "Ir", "Ir", "Ir", "Y", "Y", "Y", "Y", "Y", "Ir", "Ir", "Ir", "Ir", "Ir", "Y", "Y", "Y", "Y", "Y", "Ir", "Ir", "Ir", "Ir", "Ir", "Y", "Y", "Y", "Y", "Y"], "cartesian_positions_angstrom": [[-5.644, 4.023, -10.834], [-7.203, 6.846, -10.786], [-4.089, 1.197, -10.786], [-1.165, 2.588, -10.768], [-2.575, 5.452, -10.765], [-6.373, 1.883, -9.11], [-4.916, 6.164, -9.102], [-0.242, 4.603, -8.914], [-3.501, 3.44, -8.901], [-1.87, 0.46, -8.893], [-7.514, 2.603, -6.95], [-4.999, 2.589, -6.916], [-3.8, 5.416, -6.954], [-6.313, 5.426, -6.915], [-1.281, 5.459, -6.893], [-2.478, 2.556, -6.889], [-2.544, 6.217, -6.849], [-1.215, 1.805, -6.844], [-0.015, 6.194, -6.826], [-3.744, 1.821, -6.825], [-6.257, 1.811, -6.778], [-5.058, 6.206, -6.773], [-5.028, 3.58, -5.707], [-6.293, 4.43, -5.708], [-3.782, 4.448, -5.707], [0.011, 3.567, -5.703], [-1.257, 4.428, -5.712], [-2.515, 3.588, -5.712], [-2.521, 0.014, -5.65], [-7.544, 0.032, -5.662], [-3.774, 0.864, -5.658], [-1.246, 0.877, -5.655], [-6.281, 0.878, -5.633], [-5.032, 0.01, -5.626], [-6.292, 5.333, -4.414], [-3.772, 5.334, -4.412], [-5.035, 2.678, -4.413], [-1.25, 5.336, -4.415], [-3.774, 1.795, -4.406], [-7.549, 2.673, -4.41], [-1.257, 1.79, -4.403], [-7.548, 6.222, -4.41], [-2.511, 6.217, -4.402], [-2.515, 2.677, -4.416], [-6.291, 1.787, -4.389], [-5.032, 6.218, -4.384], [0.0, 0.0, -3.147], [-1.259, 4.451, -3.147], [0.0, 3.561, -3.147], [-1.259, 0.89, -3.147], [-5.036, 0.0, -3.147], [-6.294, 4.451, -3.147], [-5.036, 3.561, -3.147], [-6.294, 0.89, -3.147], [-2.518, 0.0, -3.147], [-3.777, 4.451, -3.147], [-2.518, 3.561, -3.147], [-3.777, 0.89, -3.147], [-6.294, 1.78, -1.888], [0.0, 6.231, -1.888], [-6.294, 5.341, -1.888], [0.0, 2.67, -1.888], [-3.777, 1.78, -1.888], [-5.036, 6.231, -1.888], [-3.777, 5.341, -1.888], [-5.036, 2.67, -1.888], [-1.259, 1.78, -1.888], [-2.518, 6.231, -1.888], [-1.259, 5.341, -1.888], [-2.518, 2.67, -1.888], [-5.036, 3.561, -0.629], [-6.294, 0.89, -0.629], [-5.036, 0.0, -0.629], [-6.294, 4.451, -0.629], [-2.518, 3.561, -0.629], [-3.777, 0.89, -0.629], [-2.518, 0.0, -0.629], [-3.777, 4.451, -0.629], [0.0, 3.561, -0.629], [-1.259, 0.89, -0.629], [0.0, 0.0, -0.629], [-1.259, 4.451, -0.629], [-3.777, 5.341, 0.629], [-5.036, 2.67, 0.629], [-3.777, 1.78, 0.629], [-5.036, 6.231, 0.629], [-1.259, 5.341, 0.629], [-2.518, 2.67, 0.629], [-1.259, 1.78, 0.629], [-2.518, 6.231, 0.629], [-6.294, 5.341, 0.629], [-7.553, 2.67, 0.629], [-6.294, 1.78, 0.629], [-7.553, 6.231, 0.629], [-2.518, 0.0, 1.888], [-3.777, 4.451, 1.888], [-2.518, 3.561, 1.888], [-3.777, 0.89, 1.888], [0.0, 0.0, 1.888], [-1.259, 4.451, 1.888], [0.0, 3.561, 1.888], [-1.259, 0.89, 1.888], [-5.036, 0.0, 1.888], [-6.294, 4.451, 1.888], [-5.036, 3.561, 1.888], [-6.294, 0.89, 1.888], [-1.259, 1.78, 3.147], [-2.518, 6.231, 3.147], [-1.259, 5.341, 3.147], [-2.518, 2.67, 3.147], [-6.294, 1.78, 3.147], [-7.553, 6.231, 3.147], [-6.294, 5.341, 3.147], [-7.553, 2.67, 3.147], [-3.777, 1.78, 3.147], [-5.036, 6.231, 3.147], [-3.777, 5.341, 3.147], [-5.036, 2.67, 3.147], [-1.256, 0.881, 4.388], [-2.521, 3.571, 4.387], [-0.0, 3.574, 4.408], [-3.781, 0.876, 4.407], [-5.039, 3.566, 4.405], [-6.295, 4.455, 4.414], [-6.293, 0.878, 4.403], [-3.781, 4.454, 4.409], [-2.518, -0.004, 4.411], [-5.036, -0.01, 4.419], [-1.262, 4.457, 4.412], [-7.552, 7.114, 4.412], [-1.263, 1.791, 5.632], [-2.513, 2.658, 5.628], [-5.026, 2.656, 5.657], [-3.773, 1.808, 5.658], [-0.003, 2.641, 5.657], [-6.301, 1.795, 5.653], [-6.299, 5.36, 5.711], [-5.039, 6.198, 5.713], [-2.52, 6.212, 5.704], [-3.768, 5.344, 5.702], [-7.565, 6.223, 5.706], [-1.258, 5.356, 5.708], [-1.289, 0.859, 6.775], [-2.488, 3.585, 6.776], [-3.804, 0.851, 6.824], [-7.532, 3.598, 6.825], [-5.0, 3.578, 6.851], [-6.33, 0.868, 6.844], [-5.068, 0.113, 6.888], [-6.265, 4.331, 6.893], [-2.548, 0.084, 6.913], [-3.745, 4.379, 6.952], [-0.031, 0.069, 6.951], [-1.233, 4.365, 6.916], [-5.671, 2.225, 8.896], [-4.041, 6.368, 8.908], [-7.3, 5.206, 8.908], [-1.168, 0.807, 9.109], [-2.625, 3.646, 9.105], [-6.377, 0.098, 10.767], [-4.967, 4.355, 10.766], [-0.338, 2.962, 10.786], [-3.452, 1.49, 10.786], [-1.894, 5.787, 10.833], [-7.177, 5.09, 12.58], [-5.671, 2.228, 12.568], [-4.165, 6.486, 12.58], [-2.658, 3.637, 12.602], [-1.13, 0.815, 12.602], [-6.421, 0.094, 14.38], [-4.92, 4.36, 14.379], [-3.41, 1.507, 14.377], [-1.894, 5.787, 14.372], [-0.376, 2.946, 14.377], [-7.182, 5.077, 16.174], [-5.669, 2.224, 16.172], [-4.158, 6.496, 16.174], [-2.649, 3.651, 16.173], [-1.14, 0.806, 16.171], [-6.43, 0.086, 17.965], [-4.921, 4.356, 17.968], [-3.403, 1.515, 17.973], [-1.887, 5.795, 17.968], [-0.378, 2.942, 17.966], [-7.18, 5.072, 19.778], [-5.674, 2.211, 19.765], [-4.168, 6.487, 19.743], [-2.639, 3.665, 19.744], [-1.132, 0.816, 19.766]]}}], "notes_on_the_results": {"notes": ["the search could add or remove atoms at the chemical potentials given, as if from a reservoir, and the interface energy includes what that gained; had the two crystals been their only source, with pure elements left over, the same cells would give 4.20 J/m², or less if those elements reacted in turn"]}, "run_times": ["structure search with the learned potential PET-MAD, 3 runs (118 to 189 atoms): 472 to 736 s each on 16 vCPUs (Intel Xeon).", "r²SCAN relaxation in our DFT code, 2 runs (123 to 189 atoms): 212 to 255 s each on 16 vCPUs (AMD EPYC).", "r²SCAN single point in our DFT code (123 atoms): 216 s on 16 vCPUs (AMD EPYC).", "r²SCAN single point in our DFT code (189 atoms): 115 s on 16 vCPUs (AMD EPYC)."]}